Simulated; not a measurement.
{"formula": "Ba2SiO4", "space_group": "Pnma", "property": "point defect", "of": {"defect": "Ni on Si's site"}, "method": {"name": "HSE06 supercell at one k-point, with the atoms relaxed from where r²SCAN left them after a search in PBEsol, and corrected for its size, with r²SCAN's changes of energy in a larger supercell of 112 atoms", "program": "VASP 6.6.1, with our DFT code for the band gap and the permittivities, and pydefect 0.10.1 for the correction", "known_error": "Twelve levels of V to Ni in five semiconductors, none an oxide or halide, lay 0.2 eV too near the valence band on average and up to 0.75; those tests had no larger supercell and no relaxation in the hybrid."}, "notes": ["Charges from +2 to −4 were calculated, in a supercell of 56 atoms whose images lie 9.5 Å apart. There, at one mean-value k-point, away from Γ, VASP relaxed 47 defect structures with PBEsol, and then, with r²SCAN, the best at each charge that the defect held. A relaxation stops, often at its first step in the second functional, once it is predicted to gain under 4 meV more in the first or 8 meV in the second, and that gain is counted. One that runs out of steps may have up to 50 meV left. The size correction (after Kumagai and Oba) uses a static permittivity of 12.5 to 18.2 by axis.", "Where Ni has a partly filled d or f shell, its levels are less sure, since its starting structures and spins come from semilocal functionals, and a hybrid too can misplace such a shell.", "Only the nearest neighbours are listed, so longer bonds may be left out.", "The remaining notes are on the crystal's structure and ground state.", "The gap in r²SCAN is typically 20 to 30% too narrow, by our tests."], "caution": "Some of these results are doubtful; see the notes after them.", "structure": {"cell": {"a": 7.521, "b": 5.802, "c": 10.257}, "sites": [["Ba", "4c", 0.0086, 0.25, 0.1943], ["Ba", "4c", 0.3389, 0.25, 0.9155], ["Si", "4c", 0.272, 0.25, 0.5794], ["O", "4c", 0.1941, 0.25, 0.4291], ["O", "4c", 0.4885, 0.25, 0.584], ["O", "8d", 0.1929, 0.0189, 0.6498]], "relaxed_in": "r²SCAN", "starting_structure": "a calculated one from the Materials Project"}, "values": {"host_band_gap_eV": 6.42, "stable_charges": [1, 0, -1, -2, -3], "transition_levels": [{"charges": "+1/0", "above_valence_band_eV": 0.74, "below_conduction_band_eV": 5.68}, {"charges": "0/-1", "above_valence_band_eV": 1.63, "below_conduction_band_eV": 4.79}, {"charges": "-1/-2", "above_valence_band_eV": 3.59, "below_conduction_band_eV": 2.83}, {"charges": "-2/-3", "above_valence_band_eV": 5.3, "below_conduction_band_eV": 1.12}], "capture_of_a_carrier": {"charge_before": -2, "captures": "hole", "zero_phonon_line_eV": 3.59, "relaxation_energy_eV": 1.29, "mean_phonon_energy_meV": 58, "huang_rhys_factor": 22.4, "classical_barrier_to_nonradiative_capture_eV": 1.03, "emission_peak_if_radiative_eV": 2.3, "emission_width_at_300_K_eV": 0.71}}, "ground_state": {"method": "r²SCAN", "program": "our DFT code", "energy_above_hull_meV_per_atom": 0, "magnetic_order": "none"}, "notes_on_the_results": {"notes": ["VASP then relaxed the perfect cell and seven of the defect's structures in HSE06, on the same lattice. The perfect cell's atoms moved by up to 0.02 Å, which gained 0.02 eV, and the defect's structures were given the same moves beforehand. The valence-band top is the perfect cell's highest level, moved by r²SCAN's step from its k-point to the true top, and the gap of 6.4 eV is HSE06's by our DFT code.", "With r²SCAN, VASP also relaxed the states that are stable or nearly so in a larger supercell, of 112 atoms whose images lie 12.7 Å apart, and corrected them likewise. That changed their energies by 0.00 eV at +2, +0.01 eV at +1, +0.02 eV at 0, −0.02 eV at −1, −0.01 eV at −2, −0.14 eV at −3 and −0.18 eV at −4. HSE06 wasn't run in that cell, and its energies at those charges are given the same changes. A still larger cell might move a level by up to as much again, either way.", "As the Fermi level rises through the gap, the defect's charge goes from +1 to 0, then −1, then −2, then −3. (+1/0) lies 0.74 eV above the valence-band top and 5.68 eV below the conduction-band bottom. (0/−1) lies 1.63 eV above the valence-band top and 4.79 eV below the conduction-band bottom. (−1/−2) lies 3.59 eV above the valence-band top and 2.83 eV below the conduction-band bottom. (−2/−3) lies 5.30 eV above the valence-band top and 1.12 eV below the conduction-band bottom.", "Counting from the valence-band top, the study from r²SCAN's energies, in the same gap, has (+2/+1) at 0.29 eV; (+1/0) at 1.20 eV; (0/−1) at 2.19 eV; (−1/−2) at 3.91 eV; (−2/−3) at 5.32 eV; (−3/−4) at 6.23 eV.", "At a charge of −2, with two unpaired electrons and 83% of the atoms' spin on one Ni, it has 4 O at 1.85 to 1.95 Å, where Si had 4 O at 1.63 Å. At a charge of −3, with one unpaired electron and 88% of the atoms' spin on one Ni, it has 3 O at 1.82 to 2.02 Å, where Si had 4 O at 1.63 Å (of which 1 O is now 2.43 Å away), and lies 0.5 Å off the site. At a charge of −1, with three unpaired electrons and 67% of the atoms' spin on one Ni, it has 4 O at 1.79 to 1.86 Å, where Si had 4 O at 1.63 Å. At a charge of 0, with two unpaired electrons and 63% of the atoms' spin on one Ni, it has 4 O at 1.74 to 1.77 Å, where Si had 4 O at 1.63 Å. At a charge of +1, with one unpaired electron and 61% of the atoms' spin on one Ni, it has 4 O at 1.68 to 1.72 Å, where Si had 4 O at 1.63 Å.", "The defect's own relaxation in HSE06 gained 0.12 eV at +2, 0.03 eV at +1, 0.02 eV at 0, 0.03 eV at −1, 0.02 eV at −2, 0.04 eV at −3 and 0.04 eV at −4.", "At a charge of −2 the defect can capture a hole from the valence-band top, which frees 3.59 eV. The atoms then move, by 5.0 amu^½ Å in mass-weighted distance, and give 1.29 eV to phonons, so the emission peaks at 2.30 eV. Of that relaxation, 0.48 eV is the correction for the cell's size, mostly for the ions' polarisation beyond it. The motion and its forces are only those within the cell. By the forces that set off that motion, the phonons' mean energy is 58 meV, and so the Huang–Rhys factor is 22. That makes the band 0.64 eV wide at half its height in the cold, and 0.71 eV at 300 K. The two states' parabolas cross 1.0 eV up, which is the classical barrier to capture without light. Any error in HSE06's gap passes into these energies. Stiff modes rule the phonons' mean energy, so the Huang–Rhys factor is a lower bound. This isn't the light of a transition within Ni's own d or f shells, which wasn't calculated. In our one test, HSE06 put the emission of C in GaN 0.6 eV too low.", "In r²SCAN another spin lay about as low at a charge of +1 and 0. The hybrid may not have been run with that spin, so such a charge may be more stable than it seems here.", "HSE06 often makes so wide a gap too narrow, by a few tenths of an eV or, in the widest, by over 2 eV, so levels may lie further from one edge or both than is given, and one just inside the true gap may be missed."]}, "run_times": {"this_property": ["Our DFT code, r²SCAN single point (28 atoms, 24 k-points): 45 s on 4 vCPUs (AMD EPYC 7571).", "Our DFT code, HSE06 single point with band energies (28 atoms, 18 k-points, bands at 7 k-points): 2.0 min on 16 vCPUs (AMD EPYC 9R45).", "Our DFT code, r²SCAN single point with band energies (28 atoms, 54 k-points, bands at 4 k-points): 20 s on 4 vCPUs (Intel Xeon 6975P-C).", "Our DFT code, r²SCAN DFPT Γ-point phonons, permittivity and Born charges with their ground state (28 atoms, 24 k-points, further k-points of its own for the field's response): 4.1 min on 4 vCPUs (Intel Xeon 6975P-C).", "pydefect, finite-size charge corrections, 60 runs: 2 to 3 s each on 4 vCPUs, summing to 2.5 min.", "Its runs, timed or not, include those on the perfect crystal, and the semilocal search for the defect's structures."]}}